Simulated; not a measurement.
{"formula": "SrLa2Au", "space_group": "P4mm", "property": "orbital make-up of the electronic states", "method": {"name": "r²SCAN, with Löwdin's projections of the states", "program": "our DFT code", "known_error": "In our tests on 61 crystals, our DFT code and VASP agreed within 0.05 eV on a centre and 1 point on a share nine times in ten, but another choice of orbitals often changes a share by 10 to 60% of itself, and typically moves a centre by 0.1 eV, or by 0.3 for an early metal's d and 0.7 for a metal's p."}, "notes": ["Our DFT code projects the states on free atoms' orbitals, made orthogonal by Löwdin's method, and our own script averages over energy, so counts and shares are approximate.", "A shell's centre is the mean energy of the middle 80% of its filled states, over all its element's atoms, and its marks are the means around their 10% and 90% points. Its count includes its share of the bonds, so a formally empty shell has one too.", "Energies are from the Fermi level, and states are counted down to −12 eV, or −17 for La 5d. A shell may have gaps between its marks, so its centre is a mean and needn't be a level. Weight in a distant band can pull a mark far out, and the centre too.", "Densities of states are of both spins, and are converged to about 5%, except beside narrow peaks and in dips. Those at the Fermi level are averaged over about 0.1 eV, so beside a steep edge they take in its tail.", "The rest of the states lies in shells that aren't named, such as most elements' outer s, or in no orbital, as between the atoms. Most metals' empty p shells aren't projected on, so their neighbours' counts and shares take in part of that weight.", "The empty d shell of Sr is projected on for the shares, and not for the counts.", "The d shells of Sr and La are wide enough to take in part of the neighbours' states, so their weight in the filled states and at the Fermi level can be too high.", "The f shell of La is empty in the free atom, so its count is mixed in from other states, and its weight in the filled states and at the Fermi level depends much on the projection.", "These states are calculated without spin–orbit coupling, which would split Au 5d.", "The remaining notes are on the crystal's structure and ground state.", "r²SCAN can give a metal moments that are too large, or that the real one lacks, and can choose the wrong order."], "structure": {"cell": {"a": 3.83, "c": 9.638}, "sites": [["Sr", "1a", 0, 0, 0], ["La", "1a", 0, 0, 0.3811], ["La", "1b", 0.5, 0.5, 0.649], ["Au", "1b", 0.5, 0.5, 0.2097]], "relaxed_in": "r²SCAN", "starting_structure": "a calculated one from the Alexandria database"}, "values": {"filled_shells": {"La 5d": {"electrons_per_atom": 2.3, "centre_eV": -1.08, "lower_mark_eV": -3.8, "upper_mark_eV": -0.2}, "La 4f": {"electrons_per_atom": 0.1, "centre_eV": -1.09, "lower_mark_eV": -4.5, "upper_mark_eV": -0.1}, "Au 5d": {"electrons_per_atom": 9.7, "centre_eV": -4.75, "lower_mark_eV": -5.1, "upper_mark_eV": -4.3}}, "states_at_the_fermi_level_per_eV_per_atom": 0.85, "mean_states_per_eV_per_atom_in_ranges_from_the_fermi_level": {"−1.5 to 0 eV": 0.98, "−0.3 to 0 eV": 0.97, "0 to 0.3 eV": 0.95, "0 to 1.5 eV": 1.38}, "shares_at_the_fermi_level_percent": {"La 5d": 57, "Sr 4d": 19, "La 4f": 5, "Au 5d": 2, "the rest": 17}, "states_at_the_fermi_level_per_eV_per_atom_of_its_element": {"Sr 4d": 0.65, "La 5d": 0.96, "La 4f": 0.089, "Au 5d": 0.062}}, "ground_state": {"method": "r²SCAN", "program": "our DFT code", "energy_above_hull_meV_per_atom": 89, "magnetic_order": "ferromagnetic"}, "notes_on_the_results": {"notes": ["Within 1.5 eV of the Fermi level the density of states, per eV and atom and averaged over about 0.1 eV, is highest (2.53) at the upper end of that range. Within 1.5 eV of the Fermi level it is lowest (0.61) at the lower end of that range."]}, "run_times": {"this_property": ["Our DFT code, r²SCAN single point with density of states, 2 runs (4 atoms, 324 k-points, 2,023-point k-mesh for the density of states, spin-polarised): 28 to 44 s each on 16 vCPUs.", "Of these, the runs added for the analysis of the shells (methods run: r²SCAN) used 12 vCPU-minutes.", "Of these, the runs added for the analysis of the Fermi level (methods run: r²SCAN) used 7.5 vCPU-minutes.", "A calculation may also rest on runs that weren't added for it."]}}